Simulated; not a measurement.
{"material": "amorphous B₅₂H₂₀C₁₄Si₁₄ at 2.063 g/cm³", "family": "covalent amorphous films", "design": {"base": "B", "second": "C", "second_percent": 14, "third": "H", "third_percent": 20, "fourth": "Si", "fourth_percent": 14, "packing": 89}, "nominal_atomic_percent": {"B": 52.0, "C": 14.0, "H": 20.0, "Si": 14.0}, "method": "One cell of this glass, which learned potentials quenched from the melt and DFT then relaxed. One cell's values scatter about the glass's. Springs hindered gas molecules from forming while it was hot, and where there is Si they also hinder any O from bonding to C or H. The density is an input. So fast a quench leaves far more dangling bonds than a real film has, and the composition may really crystallise or unmix. VASP then calculated the cells in r²SCAN+rVV10 at one k-point, without spin. A cell counts as relaxed if no force is over 0.15 eV/Å. A learned potential proposes how the ions follow a strain or a field, and directions in which it slides are pinned. That can leave one cell's modulus a fifth too high. The moduli are Voigt's averages, an upper bound. Neighbours are counted within 0.4 Å of the sum of their covalent radii but not across four-membered rings, and their means are over the atoms other than hydrogen. The mean bond length averages each kind of bond's median, and leaves out bonds to hydrogen. The formation energy is from the elements' crystals and molecules, whose runs had their own cutoff and k-meshes, with no correction. The electrons' responses are plain r²SCAN's. The spectrum is of independent electrons on a finer mesh, with the empty bands raised by HSE06's shift. The index is at 633 nm, from ε∞ in a finite field, with that spectrum's dispersion. A defect's absorption can pull a cell's index below √ε∞.", "check_against_measurements": {"summary": "Against measurements on deposited films, at their measured densities, this method's mean error, and its root-mean-square error in a change, were: Young's modulus 15% high and 31% (9 cases, and 4 with no value); index 31% high and 76% (10 cases, and 7 with no value); dielectric constant κ 4% low and 23% (13 cases, and 1 with no value). Over amorphous materials of all sorts, they were 1% high and 2% for 50 bond lengths, and 1% high and 13% for 53 coordination numbers. The index did no better than predicting no change. No formation energy or thermal conductivity was compared.", "properties": {"Young's modulus": {"bar": "missed, with an error in a change of 31%, against a bar of 22% and 143% for predicting no change", "least_change_taken_as_resolved": "37%"}, "dielectric constant κ": {"bar": "missed, with an error in a change of 23%, against a bar of 15% and 40% for predicting no change", "least_change_taken_as_resolved": "27%"}, "mean bond length": {"bar": "missed, with an error in a change of 2.7% among films, against a bar of 2% and 22% for predicting no change", "least_change_taken_as_resolved": "4%"}, "mean coordination number": {"bar": "missed, with an error in a change of 13% (15% among films), against a bar of 10% and 69% for predicting no change", "least_change_taken_as_resolved": "17%"}}, "failed": {"refractive index": "an error in a change of 76%, against a bar of 3.5% and 18% for predicting no change"}}, "atoms_in_the_cell": {"B": 59, "C": 16, "H": 23, "Si": 16}, "density_g_per_cm3": 2.063, "youngs_modulus_gpa": 155.169, "mean_coordination": 5.077, "mean_bond_length_angstrom": 1.831, "formation_energy_ev_per_atom": 0.167, "pressure_gpa": -0.791, "static_dielectric_constant": 12.885, "refractive_index": 3.1, "bulk_modulus_gpa": 91.489, "shear_modulus_gpa": 63.733, "electronic_dielectric_constant": 10.16, "hse06_gap_between_levels_at_gamma_ev": 1.197, "failures": [], "structure_from_the_learned_potential": {"cubic_cell_side_angstrom": 10.159, "positions_angstrom": {"B": [[4.617, 0.753, 3.802], [2.307, 9.997, 0.146], [0.46, 1.9, 2.095], [8.398, 6.64, 3.861], [6.349, 5.041, 8.162], [6.531, 7.301, 6.467], [0.941, 8.146, 8.15], [0.26, 4.835, 2.861], [5.12, 7.956, 4.098], [7.473, 2.348, 7.608], [5.318, 5.413, 4.766], [4.835, 0.836, 2.086], [0.406, 0.012, 0.593], [5.677, 2.306, 7.453], [4.155, 8.23, 1.22], [5.756, 9.657, 3.241], [9.519, 0.562, 7.724], [5.459, 7.94, 2.369], [7.846, 2.815, 9.329], [6.556, 3.751, 6.899], [3.761, 10.037, 1.036], [7.033, 5.908, 4.656], [2.634, 8.92, 1.68], [7.203, 4.432, 9.63], [6.488, 1.723, 8.939], [9.455, 7.927, 8.937], [5.398, 4.349, 9.545], [3.647, 7.571, 2.867], [5.022, 3.922, 7.824], [3.514, 8.445, 4.587], [1.616, 2.639, 1.004], [1.297, 8.647, 0.603], [9.694, 4.004, 5.216], [7.205, 4.209, 5.364], [8.895, 1.898, 5.35], [4.923, 9.523, 4.858], [0.465, 2.794, 9.795], [2.854, 5.93, 2.462], [4.039, 1.632, 5.376], [9.595, 8.992, 7.655], [4.981, 2.668, 9.064], [0.893, 2.468, 3.813], [3.315, 0.014, 4.606], [7.871, 4.05, 8.026], [6.477, 9.183, 7.043], [0.994, 1.195, 8.071], [1.401, 1.203, 9.827], [9.765, 8.646, 0.299], [9.343, 7.832, 4.747], [10.116, 0.009, 3.461], [8.305, 3.228, 3.142], [9.886, 1.1, 9.393], [9.861, 3.108, 1.185], [7.392, 0.367, 5.848], [8.895, 9.65, 9.172], [0.937, 9.76, 7.362], [2.154, 10.112, 8.597], [6.319, 2.985, 0.0], [8.91, 1.561, 1.544]], "C": [[4.918, 1.203, 6.591], [0.709, 7.651, 9.699], [7.739, 1.853, 2.579], [5.713, 10.149, 6.13], [9.153, 4.186, 2.117], [0.706, 4.044, 4.192], [9.987, 0.495, 1.941], [5.839, 6.882, 5.042], [8.354, 3.345, 4.722], [0.162, 8.583, 3.743], [1.204, 5.925, 2.091], [0.045, 1.273, 4.54], [8.416, 1.353, 6.755], [6.141, 6.594, 7.853], [1.873, 2.068, 2.594], [9.089, 2.268, 10.148]], "H": [[9.261, 5.973, 3.353], [3.238, 10.093, 8.126], [0.598, 0.839, 5.381], [6.595, 7.144, 8.678], [4.16, 0.843, 7.294], [9.031, 8.241, 1.172], [2.713, 0.618, 5.465], [2.967, 7.791, 5.42], [8.645, 7.06, 8.88], [4.028, 4.296, 7.305], [3.026, 5.226, 3.419], [1.37, 9.624, 6.273], [1.472, 7.362, 7.427], [4.043, 7.515, 0.259], [1.345, 2.112, 7.399], [2.429, 3.508, 0.816], [5.021, 1.839, 4.331], [2.417, 4.442, 8.398], [3.393, 2.619, 5.237], [5.066, 6.795, 7.946], [3.965, 2.164, 9.414], [1.644, 4.441, 4.587], [4.661, 4.772, 5.513]], "Si": [[8.384, 5.361, 0.818], [7.481, 0.37, 3.74], [1.375, 7.677, 2.688], [0.499, 5.977, 0.314], [6.953, 6.507, 2.256], [5.765, 9.496, 0.994], [6.878, 9.911, 9.038], [4.302, 5.134, 1.069], [9.583, 4.643, 7.143], [6.097, 2.441, 1.86], [8.557, 8.532, 3.014], [8.636, 6.402, 5.953], [0.998, 4.44, 8.81], [8.313, 8.712, 6.215], [5.6, 4.589, 2.91], [2.834, 0.549, 2.76]]}}, "structure_relaxed_by_dft": {"cubic_cell_side_angstrom": 10.159, "positions_angstrom": {"B": [[4.576, 0.741, 3.794], [2.443, 0.14, 9.986], [0.373, 1.848, 2.204], [8.327, 6.718, 3.91], [6.335, 5.056, 8.157], [6.507, 7.211, 6.428], [0.857, 8.034, 8.031], [0.241, 4.866, 2.887], [5.095, 7.957, 4.077], [7.477, 2.369, 7.638], [5.46, 5.371, 4.623], [4.79, 0.846, 2.076], [0.4, 0.067, 0.551], [5.665, 2.301, 7.459], [4.126, 8.216, 1.143], [5.722, 9.658, 3.243], [9.588, 0.582, 7.795], [5.43, 7.989, 2.358], [7.831, 2.859, 9.365], [6.575, 3.755, 6.91], [3.717, 10.043, 0.93], [7.072, 5.934, 4.781], [2.578, 8.835, 1.632], [7.177, 4.482, 9.649], [6.484, 1.771, 8.97], [9.458, 7.95, 8.933], [5.369, 4.374, 9.497], [3.615, 7.54, 2.803], [5.021, 3.93, 7.79], [3.465, 8.441, 4.62], [1.671, 2.746, 1.12], [1.514, 8.813, 0.212], [9.677, 4.021, 5.235], [7.128, 4.21, 5.374], [8.92, 1.943, 5.396], [4.859, 9.508, 4.868], [0.47, 2.914, 9.99], [2.853, 5.896, 2.408], [3.965, 1.626, 5.376], [9.559, 9.026, 7.663], [4.966, 2.697, 9.058], [0.913, 2.536, 3.846], [3.268, 0.002, 4.579], [7.867, 4.078, 8.06], [6.506, 9.373, 7.096], [1.328, 0.981, 8.265], [1.37, 1.391, 9.994], [9.901, 8.704, 0.243], [9.297, 7.866, 4.739], [10.095, 0.044, 3.474], [8.301, 3.245, 3.162], [9.966, 1.198, 9.412], [9.813, 3.135, 1.343], [7.462, 0.404, 5.885], [8.978, 9.711, 9.204], [0.956, 9.687, 7.35], [2.145, 9.315, 8.563], [6.289, 3.026, 0.021], [8.874, 1.574, 1.541]], "C": [[4.822, 1.195, 6.628], [0.716, 7.637, 9.66], [7.701, 1.869, 2.593], [5.571, 10.099, 6.181], [9.09, 4.263, 2.174], [0.696, 4.094, 4.221], [9.967, 0.466, 1.928], [5.797, 6.897, 5.027], [8.324, 3.364, 4.735], [0.157, 8.624, 3.77], [1.189, 5.965, 2.15], [0.031, 1.317, 4.538], [8.491, 1.379, 6.8], [6.106, 6.609, 7.827], [1.836, 2.092, 2.612], [9.073, 2.328, 0.041]], "H": [[9.172, 6.123, 3.304], [3.204, 8.899, 8.183], [0.652, 0.875, 5.337], [6.56, 7.191, 8.641], [4.075, 0.852, 7.369], [9.354, 8.226, 1.207], [2.662, 0.65, 5.416], [2.957, 7.768, 5.467], [8.651, 7.079, 8.92], [4.042, 4.32, 7.234], [3.106, 5.09, 3.289], [1.373, 9.595, 6.244], [1.201, 7.173, 7.285], [4.123, 7.451, 0.186], [1.853, 1.834, 7.61], [2.528, 3.585, 0.83], [4.981, 1.815, 4.355], [2.464, 4.425, 8.447], [3.318, 2.615, 5.214], [5.021, 6.779, 7.913], [3.945, 2.191, 9.399], [1.646, 4.492, 4.603], [4.791, 4.679, 5.332]], "Si": [[8.364, 5.39, 0.843], [7.449, 0.374, 3.769], [1.434, 7.693, 2.817], [0.487, 6.004, 0.371], [7.061, 6.8, 2.202], [5.694, 9.509, 0.961], [6.955, 9.989, 9.095], [4.174, 5.24, 0.845], [9.6, 4.609, 7.197], [6.054, 2.46, 1.877], [8.599, 8.58, 2.954], [8.652, 6.397, 5.994], [1.048, 4.47, 8.876], [8.243, 8.67, 6.32], [5.442, 4.678, 2.721], [2.783, 0.515, 2.687]]}}, "run_times": ["melt and quenches on learned NEPs in LAMMPS, and an anneal on PET-MAD-S 1.6, 6 runs (114 to 116 atoms): 7,262 to 12,357 s each on 4 vCPUs (AMD EPYC).", "r²SCAN+rVV10 relaxation in VASP, 6 runs (114 to 116 atoms): 376 to 923 s each on 16 vCPUs (AMD EPYC, Intel Xeon).", "r²SCAN response to a field in VASP, 4 runs (114 to 116 atoms): 656 to 1,694 s each on 16 vCPUs (AMD EPYC, Intel Xeon).", "r²SCAN+rVV10 force constants in VASP, 4 runs (114 to 116 atoms): 464 to 908 s each on 16 vCPUs (AMD EPYC, Intel Xeon).", "r²SCAN+rVV10 elastic constants in VASP, 6 runs (114 to 116 atoms): 858 to 1,117 s each on 16 vCPUs (AMD EPYC, Intel Xeon).", "HSE06 levels in VASP, 4 runs (114 to 116 atoms): 51 to 81 s each on 16 vCPUs (AMD EPYC, Intel Xeon).", "r²SCAN optical spectrum in VASP, 4 runs (114 to 116 atoms): 221 to 435 s each on 16 vCPUs (AMD EPYC, Intel Xeon)."]}